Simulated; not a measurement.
{"formula": "Zn2Ga5", "space_group": "R-3m", "property": "plasma frequency and Fermi velocity", "method": {"name": "r²SCAN", "program": "The DFT code and BoltzTraP2 26.3.1", "known_error": "In our tests on 28 metals, its plasma frequencies missed the measured ones by 13% in the median and were mostly too high, most of all in the magnets Fe and FeSn, at 1.7 and 2.6 times the measured."}, "notes": ["BoltzTraP2 interpolated the bands from 1456 irreducible k-points. The sums over the Fermi surface are at 300 K, without spin–orbit coupling. The plasma frequency is Drude's, unscreened. All electrons are taken to have one mean free path λ, which isn't calculated. Correlations that make electrons heavier are left out."], "caution": "The crystal's structure or ground state is in some doubt; see the notes after the results.", "structure": {"cell": {"a": 4.061, "c": 26.474}, "sites": [["Zn", "6c", 0, 0, 0.1835], ["Ga", "3a", 0, 0, 0], ["Ga", "6c", 0, 0, 0.284], ["Ga", "6c", 0, 0, 0.4393]], "relaxed_in": "r²SCAN", "starting_structure": "a calculated one from the Alexandria database"}, "values": {"plasma_frequency_eV": 9.1, "rms_fermi_velocity_1e5_m_per_s": 13.0, "resistivity_times_mean_free_path_1e-16_ohm_m2": 8.01, "lowest_plasma_frequency_eV": 9.08, "highest_plasma_frequency_eV": 9.13, "resistivity_times_mean_free_path_along_best_axis_1e-16_ohm_m2": 8.01, "resistivity_times_mean_free_path_along_worst_axis_1e-16_ohm_m2": 8.03}, "ground_state": {"method": "r²SCAN", "program": "dft", "energy_above_hull_meV_per_atom": 105, "magnetic_order": "none"}, "notes_on_the_results": {"notes": ["The plasma frequency is 9.08 eV in the ab plane and 9.13 along c, with a root mean square of 9.10. On their own k-mesh, these sums have 0.34 states per eV and atom at the Fermi level.", "The resistivity times λ is 8.01 × 10⁻¹⁶ Ω m² in the ab plane and 8.03 along c, with a harmonic mean of 8.01.", "The remaining notes are on the crystal's structure and ground state.", "The crystal's relaxation moved far from the starting structure.", "Another structure of this formula, one built by analogy with a form of Mg₂Ga₅, in space group I4/mmm, lies 25 meV per atom below the crystal."]}, "run_times": {"this_property": ["r²SCAN single point with band energies, 2 runs (7 atoms, 432 k-points): 12 s (bands at 198 k-points) and 23 s (bands at 80 k-points) on 4 vCPUs (Intel Xeon).", "r²SCAN single point with band energies, 5 runs (7 atoms, 432 k-points): from 10 s (bands at 320 k-points) to 25 s (bands at 1,456 k-points) on 16 vCPUs (Intel Xeon), summing to 67 s.", "BoltzTraP2, band interpolation and Boltzmann transport, 4 runs (7 atoms, 8 bands): from 12 s (80 irreducible k-points) to 26 s (1,456 irreducible k-points) on 4 vCPUs (Intel Xeon), summing to 76 s.", "Together these used 25 vCPU-minutes."]}}